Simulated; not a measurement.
{"formula": "LaTaSn", "space_group": "P4/nmm", "property": "Mössbauer parameters", "of": {"nucleus": "119Sn"}, "method": {"name": "r²SCAN", "program": "dft", "known_error": "In our tests its isomer shifts missed 27 measured ones by 0.12 mm/s on average, and its splittings were typically a quarter off, and too large for tin(II)."}, "notes": ["The parameters are for atoms at rest. Velocities are for the γ ray of 23.87 keV. The splitting has the sign of eQVzz, for the excited level's tabulated quadrupole moment Q of −132 mb (Stone, IAEA, INDC(NDS)-0833, 2021).", "The hyperfine field rests on the calculated magnetic order, leaves out its orbital and dipolar parts, and isn't given as a value. At Sb in Pd₂MnSb it was 15% too large (Phys. Rev. C 13, OSTI 7362589).", "The isomer shift is against CaSnO₃ or SnO₂, from the density at the nucleus by a straight line that is fitted to the measured shifts of 27 sites. How well it ranks similar crystals hasn't been tested.", "Spin–orbit coupling is left out, which can move the gradients at and beside Ta and Sn. In our tests it moved some heavy elements' by next to nothing, and Bi's in Bi₂Se₃ by over half.", "The gradients are those of the magnetic state, whose order, uneven filling of the orbitals or slight distortion can give a site a gradient or an asymmetry that the structure's symmetry forbids.", "The remaining notes are on the crystal's structure and ground state.", "r²SCAN can give a metal moments that are too large, or that the real one lacks, and can choose the wrong order."], "structure": {"origin_choice": 2, "cell": {"a": 4.259, "c": 8.769}, "sites": [["La", "2c", 0.25, 0.25, 0.3526], ["Ta", "2a", 0.75, 0.25, 0], ["Sn", "2c", 0.25, 0.25, 0.7728]], "relaxed_in": "r²SCAN", "starting_structure": "a guess, made by putting other elements into a known structure and scaling its cell"}, "values": {"sites": {"Sn": {"isomer_shift_mm_per_s": 1.73, "quadrupole_splitting_mm_per_s": 0.07, "Vzz_1e21_V_per_m2": -0.83, "asymmetry": 0, "Vzz_axis": "along c", "contact_hyperfine_field_T": null}}}, "ground_state": {"method": "r²SCAN", "program": "dft", "energy_above_hull_meV_per_atom": 224, "magnetic_order": "ferromagnetic"}, "notes_on_the_results": {"notes": ["At Sn the calculation gives a contact hyperfine field of −7.2 T, counted as positive along the crystal's net spin moment.", "By Löwdin's projections, Sn's valence shell holds 1.31 s and 3.16 p electrons, of which the p orbital along the axis of Vzz holds 1.11 electrons, and the two across it 1.03 each on average. These counts move charge from anions to cations, so they compare only between sites with like neighbours, and to about 0.03 electron. In our tests an imbalance of under 0.2 electron followed the gradient poorly. In a few test crystals an s electron was worth about +3.6 mm/s of shift, and a p electron −0.4."]}, "run_times": {"this_property": ["r²SCAN single point with electric field gradients, 2 runs (6 atoms, spin-polarised): 60 s (1,210 k-points) and 75 s (2,560 k-points) on 16 vCPUs (Intel Xeon).", "r²SCAN single point (6 atoms, 512 k-points, spin-polarised): 35 s on 4 vCPUs (Intel Xeon).", "Together these used 38 vCPU-minutes."]}}